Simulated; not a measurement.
{"formula": "La3Rh2Pd2Sn4", "space_group": "Immm", "property": "orbital make-up of the electronic states", "method": {"name": "r²SCAN, with Löwdin's projections of the states", "program": "our DFT code", "known_error": "In our tests on 61 crystals, our DFT code and VASP agreed within 0.05 eV on a centre and 1 point on a share nine times in ten, but another choice of orbitals often changes a share by 10 to 60% of itself, and typically moves a centre by 0.1 eV, or by 0.3 for an early metal's d and 0.7 for a metal's p."}, "notes": ["Our DFT code projects the states on free atoms' orbitals, made orthogonal by Löwdin's method, and our own script averages over energy, so counts and shares are approximate.", "A shell's centre is the mean energy of the middle 80% of its filled states, over all its element's atoms, and its marks are the means around their 10% and 90% points. Its count includes its share of the bonds, so a formally empty shell has one too.", "Energies are from the Fermi level, and states are counted down to −12 eV, or −17 for La 5d, Sn 5s and Sn 5p. A shell may have gaps between its marks, so its centre is a mean and needn't be a level. Weight in a distant band can pull a mark far out, and the centre too.", "Densities of states are of both spins, and are converged to about 5%, except beside narrow peaks and in dips. Those at the Fermi level are averaged over about 0.1 eV, so beside a steep edge they take in its tail.", "The rest of the states lies in shells that aren't named, such as most elements' outer s, or in no orbital, as between the atoms. Most metals' empty p shells aren't projected on, so their neighbours' counts and shares take in part of that weight.", "The d shell of La is wide enough to take in part of the neighbours' states, so its weight in the filled states and at the Fermi level can be too high.", "The f shell of La is empty in the free atom, so its count is mixed in from other states, and its weight in the filled states and at the Fermi level depends much on the projection.", "These states are calculated without spin–orbit coupling, which would split Sn 5p."], "structure": {"cell": {"a": 4.283, "b": 4.634, "c": 26.779}, "sites": [["La", "2a", 0, 0, 0], ["La", "4j", 0.5, 0, 0.3487], ["Rh", "4i", 0, 0, 0.2527], ["Pd", "4j", 0.5, 0, 0.0992], ["Sn", "4i", 0, 0, 0.4471], ["Sn", "4j", 0.5, 0, 0.1977]], "relaxed_in": "r²SCAN", "starting_structure": "a calculated one from the Open Quantum Materials Database"}, "values": {"filled_shells": {"La 5d": {"electrons_per_atom": 2.0, "centre_eV": -2.22, "lower_mark_eV": -6.4, "upper_mark_eV": -0.3}, "La 4f": {"electrons_per_atom": 0.2, "centre_eV": -1.62, "lower_mark_eV": -4.2, "upper_mark_eV": -0.2}, "Rh 4d": {"electrons_per_atom": 8.4, "centre_eV": -2.54, "lower_mark_eV": -4.1, "upper_mark_eV": -1.3}, "Pd 4d": {"electrons_per_atom": 9.3, "centre_eV": -3.07, "lower_mark_eV": -4.0, "upper_mark_eV": -2.0}, "Sn 5s": {"electrons_per_atom": 1.3, "centre_eV": -7.75, "lower_mark_eV": -8.7, "upper_mark_eV": -3.8}, "Sn 5p": {"electrons_per_atom": 2.8, "centre_eV": -2.57, "lower_mark_eV": -4.6, "upper_mark_eV": -0.5}}, "states_at_the_fermi_level_per_eV_per_atom": 0.5, "mean_states_per_eV_per_atom_in_ranges_from_the_fermi_level": {"−1.5 to 0 eV": 0.62, "−0.3 to 0 eV": 0.55, "0 to 0.3 eV": 0.54, "0 to 1.5 eV": 0.59}, "shares_at_the_fermi_level_percent": {"La 5d": 40, "Sn 5p": 27, "Rh 4d": 15, "Pd 4d": 6, "La 4f": 4, "Sn 5s": 1, "the rest": 8}, "states_at_the_fermi_level_per_eV_per_atom_of_its_element": {"La 5d": 0.73, "La 4f": 0.068, "Rh 4d": 0.4, "Pd 4d": 0.17, "Sn 5s": 0.016, "Sn 5p": 0.37}}, "ground_state": {"method": "r²SCAN", "program": "our DFT code", "energy_above_hull_meV_per_atom": 39, "magnetic_order": "none"}, "notes_on_the_results": {"notes": ["Within 1.5 eV of the Fermi level the density of states, per eV and atom and averaged over about 0.1 eV, is highest (0.82) at +0.45 eV. Within 1.5 eV of the Fermi level it is lowest (0.40) at +1.15 eV."]}, "run_times": {"this_property": ["Our DFT code, r²SCAN single point with density of states (11 atoms, 9×9×9 k-mesh, 16×16×16 k-mesh for the density of states): 92 s on 16 vCPUs (AMD EPYC)."]}}